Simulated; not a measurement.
{"step": "CHNH* → CH* + NH*", "face": "β-Mo₂N(001)", "about": "Part of a network of reactions for the thermal atomic layer deposition of Mo2N on itself. The slab was cut from the crystal at rev-vdW-DF2's lattice (a = 4.244, c = 7.987 Å), and is 10.3 Å thick, with its lowest 67% of atoms held and Mo and N outermost. In rev-vdW-DF2 it had the lowest surface energy of 12 endings with the film's own formula, of 8 low-index faces that aren't polar, each in its smallest cell. In rev-vdW-DF2's tests of this slab with Cl, CO and an adatom, a finer k-mesh than the energies' moved an energy of adsorption by up to 0.03 eV (1.3%), a wider cell (where the site was the same) by 0.01 eV (0.4%), and more held layers by 0.01 eV (0.6%), where the percentages are of those energies' mean size. In rev-vdW-DF2 3.5% of the bulk crystal's phonon modes are imaginary, down to 125i cm⁻¹, so it may distort, though this slab didn't. By that functional's static energies this ending would take up more N wherever the film is stable, so a lone fragment here binds to a face that would probably be partly covered. Vibrations are taken on a rigid slab, so by the reduced mass the stretch of a bond to one of its N, other than H's, can be a quarter or more too low. The film is taken to be this form of the crystal, though it may grow in another, or be amorphous.", "method": "Plane-wave PAW DFT in our DFT code. rev-vdW-DF2 made the structures and vibrations, from starts that learned potentials proposed, and r²SCAN+rVV10, optB88-vdW and RPBE are single points on those structures. optB88-vdW is close kin to rev-vdW-DF2, so their agreement shows little, and RPBE has no dispersion, so it binds large fragments too weakly. A star marks what is adsorbed. Each fragment is alone in its cell on a clean face, where a film that grows is crowded and rough. Energies are electronic, with no zero-point energy unless they say so. The slab is Mo72N36, with its lowest 72 atoms held, in a cell of 1.08 nm² by 25 Å, with a dipole correction. Its k-mesh is 2×2 shifted for structures and 3×3 shifted for energies, which are extrapolated from a Gaussian smearing of 0.2 eV. Each energy had a search for lower electronic states. rev-vdW-DF2's also tested for a magnet, and the other methods have spin only where it found one. Wavenumbers are with the slab held still, so by the reduced mass the stretch of a bond to one of its atoms is too low, by up to about half where that atom is much the lighter. Reactants and products are each at their lowest found, and apart, from runs that aren't among those timed here. Atoms count as bonded within 1.22 times the sum of their covalent radii plus 0.1 Å, and hollows of different stacking aren't told apart.", "search": "The learned potential PET-MAD began 18 scans and 40 guesses with the bonds half made, and refined the lowest, which it also tried at 24 other places. Another learned potential climbed from 32 copies of the lowest tops. DFT tried 2 of the lowest paths, and a lower one may exist. Moves between sites and conformers are taken to be faster than the step. One calculator jumped between all these structures, which is the likely cause of any warning on its trajectory's energy.", "known_errors": ["Against 15 barriers of small molecules on Ru, Rh, Ir and NiAl, derived from measurements (three are those of functionals that match molecular beams, one of them RPBE), the mean absolute error was 0.41 eV (46% of the mean size) in rev-vdW-DF2, 0.50 (55%) in r²SCAN+rVV10, 0.35 (39%) in optB88-vdW and 0.16 (18%) in RPBE. On average rev-vdW-DF2 put the 7 from the gas 0.56 eV (77%) too low, the 5 splittings on the surface 0.29 eV (31%) too low and the 3 recombinations 0.28 eV (22%) too high. In rev-vdW-DF2, 29 differences between them of over 0.2 eV (0.87 on average) were 58% off, and 86% had the right sign. So rev-vdW-DF2 missed our pass mark (0.2 eV and 25%, with differences under 50% off and 85% right in sign). RPBE met it. Trends between faces are barely tested. No measured case had a halogen, a precursor or a large ligand, or was on Mo or a silicide.", "A random 162 steps were searched again on PET-MAD alone, about three times as hard and from another seed. In rev-vdW-DF2 its top was over 0.1 eV lower (about 14% of a typical barrier) in 24, and that much higher in 11. Only 10 of the lower ones were converged saddles that lead to the products, and those were at most 0.5 eV lower.", "As a test of the program alone, VASP made r²SCAN+rVV10 single points on the same structures for 1099 steps of smaller fragments without spin. Its barriers differed from our DFT code's by a mean 0.004 eV (0.6% of their mean size), and by at most 0.03."], "outcome": "The top is a saddle that was converged on DFT's forces, with a negative curvature along its mode. DFT relaxations from its two sides gave the structures before and after it. Those could stop at 0.05 eV/Å, so either may be a shelf and no true minimum.", "top_above_the_reactants_eV": {"rev-vdW-DF2": 1.71, "r²SCAN+rVV10": 1.74, "optB88-vdW": 1.71, "RPBE": 1.54, "range": "0.20 eV, 12% of their mean size (0.03 eV without RPBE)"}, "reaction_energy_eV": {"rev-vdW-DF2": -0.86, "r²SCAN+rVV10": -0.82, "optB88-vdW": -0.85, "RPBE": -0.82, "range": "0.04 eV, 5% of their mean size (0.04 eV without RPBE)", "signs": "agree"}, "rates": {"about": "By transition-state theory, at kT/h over the highest in free energy of the top and the two sides, with no tunnelling, diffusion or count of equivalent paths. Where two fragments meet, a constant is per site, and is to be multiplied by both coverages. The adsorbate's atoms vibrate harmonically on a rigid slab, with imaginary modes and those under 50 cm⁻¹ raised to that, which understates the entropy of what is loosely bound.", "°C": [200, 300, 400], "forward": {"rev-vdW-DF2_zero_point_change_to_the_top_eV": -0.1, "rev-vdW-DF2_prefactor_over_the_top_at_300_°C_per_s": "1.4e+13", "log10_rate_constant_per_s": {"rev-vdW-DF2": [-4.1, -1.0, 1.2], "r²SCAN+rVV10": [-4.4, -1.3, 0.9], "optB88-vdW": [-4.1, -1.0, 1.2], "RPBE": [-2.3, 0.5, 2.4], "range": [2.1, 1.8, 1.5], "range_without_RPBE": [0.3, 0.3, 0.3]}}, "backward": {"rev-vdW-DF2_zero_point_change_to_the_top_eV": -0.02, "rev-vdW-DF2_prefactor_over_the_top_at_300_°C_per_s": "9.6e+12", "log10_rate_constant_per_s": {"rev-vdW-DF2": [-14.2, -9.5, -6.1], "r²SCAN+rVV10": [-14.1, -9.4, -6.0], "optB88-vdW": [-14.1, -9.3, -6.0], "RPBE": [-12.0, -7.6, -4.5], "range": [2.2, 1.9, 1.6], "range_without_RPBE": [0.1, 0.2, 0.1]}}}, "in_rev-vdW-DF2": {"apart": {"CHNH*": "C to 2 Mo; N to 2 Mo", "CH*": "C to 4 Mo", "NH*": "N to 4 Mo"}, "along_the_path": {"before": {"eV_against_the_top_on_the_structures_mesh": -1.69, "parting_C1–N3_Å": 1.43, "bonded": "C to 2 Mo; N to 2 Mo"}, "top": {"eV_against_the_top_on_the_structures_mesh": 0.0, "parting_C1–N3_Å": 1.9, "bonded": "C to 4 Mo; N to 1 Mo"}, "after": {"eV_against_the_top_on_the_structures_mesh": -2.36, "parting_C1–N3_Å": 3.98, "bonded": "C to 4 Mo; N to 4 Mo"}}, "at_the_top": {"bonds_to_the_slab_Å": {"C1–Mo(s)": [2.2, 2.25, 2.26, 2.45], "N3–Mo(s)": [1.93]}, "own_bonds_Å": {"C1–H2": 1.11, "N3–H4": 1.03}, "bader_charge_e": -1.23, "bader_charges_e": {"C1": -0.76, "H2": 0.07, "N3": -0.88, "H4": 0.33}, "work_function_eV": {"clean": 4.15, "with_it": 4.19}, "d_band_centre_of_the_bonded_atoms_when_clean_eV": -0.3, "largest_move_of_a_slab_atom_Å": 0.22, "wavenumbers_cm-1": "441i 218 246 373 472 546 560 657 812 874 2861 3284", "structure_Å": "C1 0.00 0.00 0.87; H2 0.34 0.25 1.90; N3 -1.19 -1.18 1.77; H4 -1.82 -0.53 2.27; Mo(s) -1.41 -1.36 -0.14; Mo(s) 1.52 1.51 -0.31; Mo(s) -1.28 1.49 -0.24; Mo(s) 1.46 -1.29 -0.25"}}, "run_times": ["a search for a fragment's poses with the learned potential PET-MAD (112 atoms): 203 s on 16 vCPUs (Intel Xeon).", "a search for a step's saddles with the learned potential PET-MAD (112 atoms): 1,346 s on 16 vCPUs (AMD EPYC).", "rev-vdW-DF2 search for a saddle and its ends in our DFT code, with the learned potential PET-MAD choosing the steps (112 atoms): 1,118 s on 16 vCPUs (AMD EPYC).", "rev-vdW-DF2 relaxation of a slab in our DFT code (108 atoms): 56 s on 16 vCPUs (AMD EPYC).", "rev-vdW-DF2 single point on a slab in our DFT code, with a search for lower electronic states, 3 runs (108 to 112 atoms): 35 to 473 s each on 16 vCPUs (AMD EPYC, Intel Xeon).", "r²SCAN+rVV10 single point on a slab in our DFT code, with a search for lower electronic states, 2 runs (108 to 112 atoms): 312 to 332 s each on 16 vCPUs (Intel Xeon).", "optB88-vdW single point on a slab in our DFT code, with a search for lower electronic states, 2 runs (108 to 112 atoms): 247 to 349 s each on 16 vCPUs (Intel Xeon).", "RPBE single point on a slab in our DFT code, with a search for lower electronic states, 2 runs (108 to 112 atoms): 118 to 180 s each on 16 vCPUs (Intel Xeon).", "searches for saddles and their ends with a learned potential, and not DFT (112 atoms): 24 s on one shared H100.", "rev-vdW-DF2 force constants of an adsorbate by finite differences in our DFT code (112 atoms): 845 s on 16 vCPUs (AMD EPYC)."]}